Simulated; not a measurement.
{"material": "A free film of monoclinic (P2₁/c) Hf0.5Zr0.5O2 with (001) faces, 6 layers of cations thick, at its crystal's own lattice, with 2 × (O replaced by NH) on each face of the cell", "series": ["A free film of monoclinic (P2₁/c) Hf0.5Zr0.5O2 with (001) faces, 6 layers of cations thick, at its crystal's own lattice, with both faces ended alike. What changes is the ending.", "A free film of a compound in the phase monoclinic (P2₁/c) with (001) faces, 6 layers of cations thick, at its crystal's own lattice, with 2 × (O replaced by NH) on each face of the cell. What changes is the compound.", "A free film of monoclinic (P2₁/c) Hf0.5Zr0.5O2 with (001) faces, 6 layers of cations thick, at its crystal's own lattice, with n × (O replaced by NH) on each face of the cell. What changes is the number n.", "A free film of Hf0.5Zr0.5O2 with faces that come from the fluorite cube's {100}, 6 layers of cations thick, at its crystal's own lattice, with 2 × (O replaced by NH) on each face of the cell. What changes is the phase and its face."], "method": "Plane-wave PAW DFT in VASP 6.6.1, with static nuclei and a 600 eV cutoff, on a neutral periodic film of Hf6Zr6O20N4H4 with 14 Å of vacuum and a dipole correction. It was cut from the crystal's r²SCAN+rVV10 structure (indexed on a cell of 5.109, 5.208 and 5.269 Å at 90.0°, 99.2° and 90.0°), with a face of 5.109 × 5.208 Å at 90.0°. Hf and Zr fill alternate planes, which cross the film. Energies are on a 2×2 k-mesh that is shifted off Γ. Levels are on a 2×2 one with Γ, which can miss a band's edge, and so are HSE06's energies, as differences from r²SCAN+rVV10's. One-shot HSE06 is HSE06's energy and levels on r²SCAN+rVV10's orbitals, without self-consistency. There is no vibrational energy, substrate or electrode. The learned potential PET-MAD, with an electrostatic term of ours, relaxed 1291 arrangements of a face on 1 cut of the crystal, with the inside held, and then 47 whole films. It also relaxed 1 start made from the forms that like films take at another thickness or strain, in a smaller cell or in a like compound, or from its own with Hf and Zr exchanged. With steps from PET-MAD, r²SCAN+rVV10 relaxed 3 structures, and this is the lowest that keeps the phase. The others ended +0.00 and +0.03 eV from it. No larger cell was searched, and no other phase unless this film or a like one fell into it. Every atom was free, with no symmetry. The other functionals' values are single points on that structure and on its crystal's. By our own marks, a film keeps its phase if at most a twentieth of its middle layers' bonds break, as few are new, and as vectors they lie within 0.42 Å of the crystal's on average. A bond that moves by over 1.2 Å counts as broken.", "known_errors": ["We have no measured energy for this sort of ending.", "The crystals' ionisation energies in HSE06, one-shot or self-consistent, against 9 from photoemission on oxides and GaN: 7% off on average (our mark is 10%), and 3 are too large in size; the changes between them are 71% off (mark 50%), and 24 of 27 go the right way. This missed our marks.", "A search with twice the effort, from another seed, found a lower form, by over 0.02 J/m², in 3 of 34 films with an ending or moved ions that keep their phase. The largest gain was 0.09 J/m², or 8% of their mean surface energy.", "The records give the forms so found, but a film with no such start may have missed as much.", "With hydrogen on the faces, the levels depend on which of several nearly tied arrangements is lowest. In 33 of our first 94 watered films with several forms, those within 0.1 eV of each other differed by over 0.5 eV in the vacuum's step, and by up to 1.9 eV, or 30% of an ionisation energy.", "In PBEsol, Quantum ESPRESSO's energies for each area differ from VASP's by 1.1% on average, in 82 of our bare films.", "On average over the 306 of our bare Hf0.5Zr0.5O2 films that had both, one-shot HSE06 differs from self-consistent HSE06 by 0.2% in the energy for each area, +0.05 eV (+0.6%) in the ionisation energy and +0.13 eV (+2.4%) in the gap."], "thickness_at_the_crystal's_density_nm": 1.56, "r²SCAN+rVV10_phase": "Of the 42 bonds that its middle has as cut, it has broken 0, and it has made 0 new. As vectors they lie 0.13 Å from the crystal's. The coordination there is 6.6. So it keeps its phase.", "energies": {"about": "The film's energy over that of its crystal and the gases, for the area of its two faces, so it's their mean. The cell takes up 4 NH3 and gives off 4 H2O, as free molecules at 0 K.", "surface_energy_J_per_m2": {"r²SCAN+rVV10": 3.166, "r²SCAN": 2.955, "PBEsol": 2.725, "LDA": 2.992, "one-shot HSE06": 2.694, "HSE06": 2.691, "spread_as_percent_of_the_main_value": 15}, "the_compound's_usual_phase": "monoclinic (P2₁/c)", "the_film's_energy_over_that_phase's_crystal_and_the_gases_meV_per_cation": {"r²SCAN+rVV10": 876.5, "r²SCAN": 818.0, "PBEsol": 754.4, "LDA": 828.2, "one-shot HSE06": 745.7, "HSE06": 745.0}, "its_own_crystal's_part_of_that_meV_per_cation": {"r²SCAN+rVV10": 0.4, "r²SCAN": 0.3, "PBEsol": 0.1, "LDA": 0.3, "one-shot HSE06": 0.1, "HSE06": 0.1}, "coverage": "7.52 × (O replaced by NH) per nm²", "energy_of_the_change_from_the_bare_film_eV": {"for": "each (O replaced by NH)", "r²SCAN+rVV10": 1.031, "r²SCAN": 1.067, "PBEsol": 0.918, "LDA": 0.902, "one-shot HSE06": 0.956, "HSE06": 0.955, "methods_agree_on_the_sign": "yes"}}, "r²SCAN+rVV10_stress": {"about": "The film's stress beyond its crystal's, as the mean of its two faces. It's positive where a face would shrink, and x is along the cell's first axis.", "surface_stress_N_per_m": {"xx": -1.49, "yy": 1.28, "xy": 3.25}}, "levels_eV": {"the_top's_vacuum_over_the_bottom's": {"r²SCAN+rVV10": 0.41, "r²SCAN": 0.42, "PBEsol": 0.4, "LDA": 0.39, "HSE06": 0.44}, "about_the_edges": "Against the vacuum beside each face. The film's own edges are its last filled and first empty levels, wherever in the film they lie. The crystal's edges are those of the bulk, placed by the mean potential at the middle layers' cations, so they leave out surface states and confinement.", "the_film's_own_edges": {"r²SCAN+rVV10": {"top": {"ionisation_energy": 5.94, "electron_affinity": 2.42}, "bottom": {"ionisation_energy": 5.52, "electron_affinity": 2.0}, "gap": 3.52}, "one-shot HSE06": {"top": {"ionisation_energy": 6.52, "electron_affinity": 2.04}, "bottom": {"ionisation_energy": 6.11, "electron_affinity": 1.62}, "gap": 4.48}, "HSE06": {"top": {"ionisation_energy": 6.48, "electron_affinity": 2.08}, "bottom": {"ionisation_energy": 6.04, "electron_affinity": 1.64}, "gap": 4.4}}, "the_crystal's_edges": {"r²SCAN+rVV10": {"top": {"ionisation_energy": 6.22, "electron_affinity": 1.9}, "bottom": {"ionisation_energy": 5.81, "electron_affinity": 1.49}, "gap": 4.32}, "one-shot HSE06": {"top": {"ionisation_energy": 6.96, "electron_affinity": 1.45}, "bottom": {"ionisation_energy": 6.54, "electron_affinity": 1.04}, "gap": 5.51}, "HSE06": {"top": {"ionisation_energy": 6.87, "electron_affinity": 1.46}, "bottom": {"ionisation_energy": 6.43, "electron_affinity": 1.02}, "gap": 5.41}}, "change_in_the_crystal's_ionisation_energy_from_the_bare_film_as_the_faces'_mean": {"r²SCAN+rVV10": -1.67, "one-shot HSE06": -1.66, "HSE06": -1.73, "methods_agree_on_the_sign": "yes"}}, "r²SCAN+rVV10_structure": {"about": "Coordinations are Hoppe's effective ones, with their weighted bond lengths. An anion's charge is Bader's, with its hydrogens'. A face's anions are those down to 1.2 Å under its outer layer of cations.", "space_group_within_0.05_A": "P1", "its_cut_leaves_two_like_faces": true, "the_crystal": {"coordination": 6.7, "bond_A": 2.134, "bader_charge_e": 2.66, "anions": ["4 O on 3 cations at 2.09 Å, -1.31 e", "4 O on 4 cations at 2.20 Å, -1.36 e"]}, "layers_of_cations_from_the_top": {"coordination": [4.9, 6.2, 6.6, 6.6, 6.5, 5.0], "bond_A": [2.064, 2.132, 2.129, 2.131, 2.137, 2.082], "bader_charge_e": [2.53, 2.61, 2.66, 2.66, 2.63, 2.52]}, "spacings_between_them_A": [2.548, 2.635, 2.631, 2.628, 2.538], "their_changes_from_the_crystal's_percent": [-2.0, 1.3, 1.1, 1.0, -2.4], "each_face's_anions_and_any_foreign_ones_inside": {"top": ["1 NH2 on 2 cations at 2.40 Å, -0.69 e", "1 O on 2 cations at 2.01 Å, -1.27 e", "1 O on 3 cations at 2.07 Å, -1.29 e", "1 O on 4 cations at 2.24 Å, -1.37 e"], "bottom": ["1 N on 4 cations at 2.19 Å, -1.71 e", "1 NH2 on 2 cations at 2.34 Å, -0.67 e", "1 O on 2 cations at 2.03 Å, -1.29 e", "1 O on 3 cations at 2.07 Å, -1.30 e"], "inside": ["1 N on 4 cations at 2.12 Å, -1.67 e"]}, "cell_A": [[5.109, 0.0, 0.0], [0.0, 5.208, 0.0], [0.0, 0.0, 30.8]], "fractional_positions": {"H": "0.9047 0.2908 0.7733; 0.0761 0.0437 0.7598; 0.1304 0.9469 0.2387; 0.3219 0.7072 0.2267", "O": "0.3677 0.7188 0.7516; 0.8626 0.6934 0.6977; 0.4852 0.2586 0.6824; 0.0145 0.3070 0.6505; 0.9261 0.8150 0.6099; 0.5501 0.2538 0.5916; 0.4638 0.7421 0.5797; 0.0923 0.1841 0.5617; 0.0066 0.6795 0.5246; 0.6335 0.2438 0.5050; 0.5444 0.7556 0.4951; 0.1773 0.3154 0.4763; 0.0931 0.8145 0.4385; 0.7171 0.2566 0.4198; 0.6291 0.7454 0.4101; 0.2599 0.1855 0.3908; 0.1851 0.6861 0.3515; 0.7965 0.2454 0.3364; 0.3245 0.2933 0.3068; 0.8293 0.2603 0.2516", "N": "0.9638 0.1876 0.7467; 0.3936 0.7626 0.6653; 0.7163 0.7475 0.3202; 0.2541 0.8138 0.2522", "Zr": "0.6004 0.9397 0.7170; 0.6873 0.5412 0.6347; 0.7679 0.9561 0.5493; 0.8522 0.5409 0.4642; 0.9384 0.9508 0.3779; 0.0044 0.5160 0.2945", "Hf": "0.1897 0.4956 0.7052; 0.2465 0.0392 0.6220; 0.3317 0.4566 0.5363; 0.4152 0.0439 0.4506; 0.5020 0.4649 0.3663; 0.5806 0.0474 0.2849"}}, "run_times": ["a search of the faces with the learned potential PET-MAD, 5 runs (36 to 40 atoms): 219 to 353 s each on 16 vCPUs (AMD EPYC, Intel Xeon).", "relaxations with the learned potential PET-MAD, 3 runs (36 to 40 atoms): 30 to 45 s each on 8 vCPUs (AMD EPYC).", "a film's PBEsol single point in Quantum ESPRESSO (36 atoms): 506 s on 16 vCPUs (AMD EPYC).", "a crystal's PBEsol single point in Quantum ESPRESSO (12 atoms): 38 s on 8 vCPUs (AMD EPYC)."]}